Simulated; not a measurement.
{"formula": "Zn3Al4Cr2O12", "space_group": "C2/m", "property": "Bader charges", "method": {"name": "r²SCAN+U (U = 1 eV on Cr), with Bader's analysis of the density", "program": "our DFT code", "known_error": "In our tests on over 100 crystals, our DFT code's and VASP's mean charges of an element differed by 0.01 e in the median, and by about 0.3 e at most, in perchlorates, where our DFT code's match a calculation with all the electrons."}, "notes": ["Sites are numbered by element in the order of the structure's list, and are given only where an element's atoms differ by 0.05 e or more.", "A Bader charge is not an oxidation state: in a salt it's usually smaller, and in an alloy it also counts how the atoms share the space.", "Our own script averages the atoms' charges, and gives any maximum of the density on a bond between two like atoms of a non-metal or metalloid to those atoms.", "The remaining notes are on the crystal's structure and ground state.", "In our tests on oxides, the gap in r²SCAN with a U missed measured ones by 0.5 eV on average, and was about as often too wide as too narrow.", "r²SCAN+U can choose the wrong magnetic order, or give one to a crystal that really has none."], "values": {"mean_charges_e": {"Zn": 1.34, "Al": 2.58, "Cr": 1.85, "O": -1.5}, "charges_of_unlike_sites_e": {"O1": -1.5, "O2": -1.62, "O3": -1.62, "O4": -1.51, "O5": -1.51, "O6": -1.5, "O7": -1.39, "O8": -1.51, "O9": -1.51}, "mean_basin_volumes_Å3": {"Zn": 10.3, "Al": 3.2, "Cr": 7.6, "O": 12.1}}, "structure": {"cell": {"a": 19.147, "b": 5.739, "c": 8.178, "beta": 114.7}, "sites": [["Zn", "4i", 0.0836, 0, 0.7117], ["Zn", "4i", 0.2488, 0, 0.6237], ["Zn", "4i", 0.4167, 0, 0.0422], ["Al", "4e", 0.25, 0.25, 0], ["Al", "4i", 0.1669, 0, 0.1654], ["Al", "8j", 0.0846, 0.2493, 0.3321], ["Cr", "2a", 0, 0, 0], ["Cr", "2d", 0, 0.5, 0.5], ["Cr", "4i", 0.3328, 0, 0.3338], ["O", "4i", 0.0114, 0, 0.2527], ["O", "4i", 0.1584, 0, 0.3916], ["O", "4i", 0.176, 0, 0.9396], ["O", "4i", 0.3226, 0, 0.0816], ["O", "4i", 0.3434, 0, 0.5864], ["O", "4i", 0.4891, 0, 0.7328], ["O", "8j", 0.0838, 0.2668, 0.5636], ["O", "8j", 0.0865, 0.2248, 0.1015], ["O", "8j", 0.247, 0.2262, 0.2296]], "relaxed_in": "r²SCAN+U (U = 1 eV on Cr)", "starting_structure": "a calculated one from the Materials Project"}, "ground_state": {"method": "r²SCAN+U", "program": "our DFT code", "energy_above_hull_meV_per_atom": 2, "magnetic_order": "ferrimagnetic"}, "notes_on_the_results": {"notes": ["The remaining notes are on the crystal's structure and ground state.", "Its opposed Cr moments are equal, as in an antiferromagnet, and it counts as ferrimagnetic only because no symmetry relates their sites."]}, "run_times": {"this_property": ["Our DFT code, r²SCAN+U single point with Bader charges (42 atoms, 120 k-points, spin-polarised): 74 s on 16 vCPUs (AMD EPYC)."]}}